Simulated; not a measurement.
{"formula": "K3OI", "space_group": "Pm-3m", "property": "point defect", "of": {"defect": "interstitial I"}, "method": {"name": "DD-RSH-CAM supercell at one k-point, with the atoms held where r²SCAN+rVV10 left them after a search in PBEsol, and corrected for its size", "program": "VASP 6.6.1, with our DFT code for the band gap and the permittivities, and pydefect 0.10.1 for the correction"}, "notes": ["Charges from +1 to −1 were calculated, in a supercell of 50 atoms whose images lie 11.7 Å apart. There, at one mean-value k-point, away from Γ, VASP relaxed twelve defect structures with PBEsol, and then, with r²SCAN+rVV10, the best at each charge that the defect held. A relaxation stops, often at its first step in the second functional, once it is predicted to gain under 4 meV more in the first or 8 meV in the second, and that gain is counted. One that runs out of steps may have up to 50 meV left. The size correction (after Kumagai and Oba) uses a static permittivity of 7.8.", "VASP then ran DD-RSH-CAM on four of the defect's structures and on the perfect cell, with the atoms held. Those are the states that were stable in r²SCAN or might become so, and the hybrid hasn't tested any other charge. The valence-band top is the perfect cell's highest level, moved by r²SCAN's step from its k-point to the true top, and the gap of 4.2 eV is DD-RSH-CAM's by our DFT code. These values leave out spin–orbit coupling, which hardly changes the ground state's gap. DD-RSH-CAM's share of exact exchange falls from 100% at short range to 34% at long range, which is the inverse of the crystal's electronic permittivity, and is half way between at 0.4 Å.", "Each charge's spin was chosen at a k-point that splits degenerate levels, and in PBEsol unless another came close there, so a higher one may be the true one. Only its likeliest places were calculated, so a lower one may have been missed. Only the nearest neighbours are listed, so longer bonds may be left out.", "The remaining notes are on the crystal's structure and ground state.", "The gap in r²SCAN+rVV10 is typically 20 to 30% too narrow, by our tests."], "caution": "Some of these results are doubtful; see the notes after them.", "values": {"host_band_gap_eV": 4.24, "stable_charges": [1, 0, -1], "transition_levels": [{"charges": "+1/0", "above_valence_band_eV": 1.55, "below_conduction_band_eV": 2.69}, {"charges": "0/-1", "above_valence_band_eV": 2.27, "below_conduction_band_eV": 1.97}]}, "structure": {"cell": {"a": 5.25}, "sites": [["K", "3c", 0, 0.5, 0.5], ["O", "1b", 0.5, 0.5, 0.5], ["I", "1a", 0, 0, 0]], "relaxed_in": "r²SCAN+rVV10", "starting_structure": "a measured one from the Crystallography Open Database"}, "ground_state": {"method": "r²SCAN+rVV10", "program": "our DFT code", "energy_above_hull_meV_per_atom": 0, "magnetic_order": "none"}, "notes_on_the_results": {"notes": ["As the Fermi level rises through the gap, the defect's charge goes from +1 to 0, then −1. (+1/0) lies 1.55 eV above the valence-band top and 2.69 eV below the conduction-band bottom. (0/−1) lies 2.27 eV above the valence-band top and 1.97 eV below the conduction-band bottom.", "Counting from the valence-band top, the study from r²SCAN+rVV10's energies, in HSE06's gap of 2.4 eV, has (+1/0) unsettled at 0.30 eV; (0/−1) at 0.85 eV. That puts (0/−1) 1.53 eV below HSE06's conduction-band bottom. That study's energy at a charge of 0 isn't plain r²SCAN's, whose self-interaction tends to spread a carrier. The trapped hole's energy is taken from its orbital, as calculated in the same structure without that carrier.", "At a charge of −1, it has 8 K at 3.13 to 3.64 Å and 1 I at 3.34 Å, and one I atom has moved 1.6 Å away from it. At a charge of 0, with one unpaired electron and 93% of the atoms' spin on one O, it has 7 K at 3.11 to 3.68 Å, 1 I at 3.38 Å and 1 O at 3.64 Å, and one I atom has moved 1.6 Å away from it. At a charge of +1, it has 1 O at 2.04 Å, and one I atom has moved 0.9 Å away from it.", "At a charge of +1, DD-RSH-CAM leaves a force of 1.4 eV/Å, net of any in the perfect cell, on an atom, so that state might gain up to some tenths of an eV by relaxing. With self-interaction taken out, the study in r²SCAN traps a hole 0.85 eV from the valence-band top, at a charge of 0. Methods can differ by half an eV or more on such a carrier, even on one structure.", "In the study in r²SCAN, the last hole at a charge of +1 is bound hardly more deeply, if at all, than one that traps itself in the perfect crystal, which gains 0.29 eV with its self-interaction avoided. So it may belong or pass to the host, and that charge may not be stable. In our tests on nine oxides of Zn, Cd or main-group metals, DD-RSH-CAM's gap was always wider than the measured one, by 0.7 eV on average. So this gap may be too wide, and levels may lie nearer one edge or both than is given.", "The remaining notes are on the crystal's structure and ground state.", "Learned potentials relaxed some other structures of this formula and put them higher, and DFT didn't calculate them, so one may still be lower."], "on_the_method": {"known_error": "This sort of defect wasn't checked systematically, but donors' levels deeper than 0.1 eV were 0.4 eV from measured ones on average, and anion vacancies' 0.2 eV."}}, "run_times": {"this_property": ["Our DFT code, r²SCAN DFPT permittivity and Born charges with their ground state (5 atoms, 5×5×5 k-mesh, further k-points of its own for the field's response): 18 s on 4 vCPUs (AMD EPYC).", "Our DFT code, RPA@r²SCAN dielectric matrix at one q-point with its ground state (5 atoms, 4 k-points, 1,299 empty bands, 150 eV screening cutoff): 8 s on 16 vCPUs (AMD EPYC).", "Our DFT code, DD-RSH-CAM single point (5 atoms, 54 k-points): 15 s on 16 vCPUs (AMD EPYC).", "Our DFT code, r²SCAN single point, 2 runs (5 atoms): 5 s (54 k-points) and 5 s (256 k-points) on 4 vCPUs (AMD EPYC).", "Our DFT code, r²SCAN single point with band energies, 2 runs (5 atoms, 54 k-points): 5 s (bands at 2 k-points) and 7 s (bands at 36 k-points) on 4 vCPUs (AMD EPYC).", "Our DFT code, HSE06 single point (5 atoms, 54 k-points): 9 s on 16 vCPUs (AMD EPYC).", "Our DFT code, r²SCAN single point with band energies (5 atoms, 128 k-points, bands at 4 k-points): 6 s on 4 vCPUs (AMD EPYC).", "Our DFT code, r²SCAN DFPT Γ-point phonons, permittivity and Born charges with their ground state (5 atoms, 5×5×5 k-mesh, further k-points of its own for the field's response): 32 s on 4 vCPUs (AMD EPYC).", "pydefect, finite-size charge corrections, 24 runs: 2 to 3 s each on 4 vCPUs (AMD EPYC), summing to 57 s.", "Its runs, timed or not, include those on the perfect crystal, and the semilocal search for the defect's structures."]}}